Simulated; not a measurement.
{"material": "amorphous SiO₂/largely crystalline HfO₂ with an oxide layer of Hg", "family": "dipole layers between amorphous silica and largely crystalline hafnia", "design": {"dopant": "Hg", "codopant": null, "share": 50}, "added_cations_1e14_per_cm2": {"Hg": 7.26}, "method": "Learned potentials made this structure. NEP89 quenched the two films, and PET-MAD relaxed them, and then, with every mass set to 25 u, melted the middle of the stack at 5000 K, held it at 3200 K for 4.5 ps, cooled it to 1400 K in 9 ps and then to 100 K, and relaxed it. r²SCAN at 500 eV (PAW, Γ point, dipole correction) then relaxed it for up to 12 steps, towards 0.12 eV/Å. Atoms tagged 0 stayed where the potentials put them, and those tagged 2 moved as one body. The undoped stacks' and crystalline oxides' values were calculated beforehand in the DFT code, with the same PAW files. A threshold shift is the vacuum step of a blank, which is the same stack with a layer of HfO₂, less this stack's.", "check_against_measurements": "This method missed its check: for six elements, differences between mean shifts were 0.32 V off, where 0.25 was allowed and predicting no change gives 0.44. That supports a large change's direction, and not its size. The other quantities are unchecked. No measured shift was compared for Hg.", "limits": "There is no silicon channel, gate metal or fixed charge, and the layer was put at the interface by hand. The potentials have no explicit long-range electrostatics. PET-MAD's energies favour large dipoles more than r²SCAN's do, so it probably exaggerates differences between layers. The slab's free faces can set its gap. The melt's height is fixed by an assumed volume for each oxide, which the added thickness mostly repeats.", "note": "This is one small glass. Its step scatters from glass to glass by 0.6 to 1.2 V, depending on the layer, so only the mean of many is a prediction. A state's shares are as the DFT code divides it among the atoms, and another division would give other shares.", "zero_of_the_shifts": "The blank only adds HfO₂ to HfO₂, which should shift nothing, yet its vacuum step lies 0.26 ± 0.05 V from that of the stack with no layer, for an unknown cause. So the zero of these shifts is unsure by about that much, and those from the blank were mostly more negative than the measured ones.", "r2SCAN": {"vacuum_step_hafnia_less_silica_eV": -1.314, "slab_gap_eV": 2.71, "highest_filled_state_shares": {"Si": 0.0, "O": 0.85, "Hf": 0.03, "Hg": 0.11}, "lowest_empty_state_shares": {"Si": 0.01, "O": 0.53, "Hf": 0.05, "Hg": 0.4}, "threshold_shift_V": -0.212, "largest_force_left_eV_per_angstrom": 0.758, "dopants": {"Hg": {"effective_coordination_number": 2.14, "oxygen_bond_angstrom": 2.029, "share_of_its_oxygens_on_Si": 0.36, "share_of_its_oxygens_on_Hf": 0.64}}, "Si_O_Si_bridges": 45, "oxygens_on_one_Si": 6, "O_O_bonds": 0}, "structure_from_the_learned_potentials": {"cell_angstrom": [10.5, 10.5, 29.0], "elements": "Si Si O O Si O Si O Si Si O O O O O O Si O O Si O O Si O O O O O Si O O O O Si O O Si Si O O Si O Si Si O O Si Si O O O O O O Si O O O O O O O Si O O Si O Si Si O O Si O O O Hf Hf O Hf Hf O Hf Hf O O O O O O Hf O O O O O O O O O Hf Hf O O O Hf Hf O O O Hf O O O O Hf O Hf O O Hf Hf O Hf Hf Hf Hf O O O O O Hf O Hf O O O O O Hf O O O Hf Hg Hg O Hg O O Hg O Hg O Hg O O O Hg Hg", "tags": "1010111100011110001000011011000000011001111000111010100111000110000100011122122211121221221112212221211211121222212111221211212111222211212111221111111111111111", "positions_angstrom": [[9.733, 4.143, 13.812], [3.743, 7.962, 6.155], [7.18, 10.26, 12.987], [6.683, 7.696, 8.05], [9.308, 6.612, 12.093], [1.202, 7.775, 9.474], [5.858, 9.81, 12.186], [2.703, 5.611, 9.183], [7.82, 4.75, 7.208], [2.595, 2.684, 7.484], [5.491, 1.182, 6.321], [2.404, 1.776, 12.404], [5.383, 5.535, 12.555], [1.909, 9.06, 11.894], [5.934, 10.001, 10.558], [7.615, 5.301, 8.726], [2.109, 6.927, 8.464], [10.08, 1.79, 8.32], [6.169, 6.817, 10.431], [6.416, 6.373, 8.934], [4.412, 10.348, 8.283], [3.906, 3.559, 7.803], [4.159, 0.345, 6.747], [5.532, 8.225, 12.514], [4.585, 0.216, 12.732], [9.396, 4.462, 7.044], [4.717, 2.933, 12.6], [4.214, 1.408, 10.471], [6.806, 7.455, 6.438], [1.114, 6.364, 7.332], [6.284, 1.548, 8.818], [2.072, 2.208, 8.92], [2.573, 7.153, 5.303], [4.028, 4.717, 8.924], [5.128, 5.672, 8.271], [0.312, 2.548, 10.871], [10.087, 7.977, 9.592], [6.64, 1.864, 7.252], [7.368, 5.939, 6.182], [2.836, 4.851, 12.616], [0.795, 1.996, 12.337], [9.867, 5.171, 12.565], [0.644, 9.899, 11.359], [9.496, 8.738, 6.51], [3.752, 9.564, 5.855], [1.523, 3.654, 6.811], [3.96, 1.572, 12.06], [0.69, 1.695, 9.52], [4.426, 4.272, 10.428], [0.493, 5.216, 5.115], [8.295, 7.18, 16.663], [6.892, 3.44, 6.975], [8.341, 3.328, 13.731], [9.544, 8.254, 8.071], [1.056, 6.641, 5.74], [9.449, 6.736, 10.459], [9.856, 9.186, 10.648], [1.137, 0.244, 10.052], [3.296, 7.754, 7.719], [2.926, 1.389, 6.594], [8.011, 1.134, 6.855], [0.148, 0.496, 12.5], [4.284, 4.426, 12.036], [10.473, 7.84, 5.558], [5.292, 7.533, 5.822], [9.605, 1.288, 6.826], [10.063, 10.273, 6.445], [5.214, 0.546, 9.527], [0.107, 3.94, 6.107], [7.954, 8.522, 5.968], [10.096, 2.412, 5.718], [6.207, 6.829, 12.023], [1.852, 10.258, 16.126], [6.062, 7.567, 18.054], [1.92, 4.042, 22.068], [8.64, 0.541, 23.45], [9.749, 0.635, 19.796], [4.639, 7.547, 21.875], [3.393, 0.543, 23.46], [6.054, 2.293, 22.349], [5.823, 9.557, 16.237], [4.024, 10.255, 16.568], [1.955, 5.214, 18.523], [9.891, 4.045, 21.864], [8.3, 4.003, 17.867], [9.89, 0.544, 21.868], [4.689, 2.297, 23.826], [5.856, 9.211, 20.323], [4.639, 0.547, 21.872], [0.807, 5.793, 22.35], [2.745, 4.225, 16.647], [6.514, 2.196, 16.227], [0.862, 5.796, 20.225], [9.888, 7.545, 21.865], [1.92, 7.545, 22.07], [5.067, 4.754, 15.467], [9.938, 2.296, 23.824], [7.498, 9.294, 23.874], [7.497, 5.789, 23.879], [4.446, 2.929, 16.562], [6.054, 9.293, 22.352], [9.235, 1.345, 17.898], [3.016, 3.851, 19.396], [2.247, 2.294, 23.885], [4.797, 7.628, 19.546], [10.005, 7.569, 19.724], [5.666, 5.848, 20.242], [2.248, 9.294, 23.884], [0.5, 9.414, 20.213], [3.392, 7.544, 23.462], [7.169, 0.543, 22.058], [4.639, 4.051, 21.874], [1.919, 0.544, 22.072], [3.943, 9.432, 18.578], [0.807, 2.293, 22.353], [5.753, 2.281, 20.186], [9.304, 5.549, 17.095], [0.253, 4.248, 18.062], [9.939, 9.29, 23.824], [8.643, 7.54, 23.451], [9.622, 3.933, 19.706], [7.496, 2.291, 23.873], [5.037, 0.387, 19.577], [7.469, 8.945, 17.37], [0.806, 9.293, 22.353], [4.87, 4.081, 19.801], [7.17, 4.044, 22.059], [8.648, 9.878, 15.948], [8.391, 2.31, 19.975], [0.398, 2.993, 13.559], [7.166, 7.541, 22.066], [3.392, 4.043, 23.461], [9.938, 5.791, 23.821], [8.642, 4.041, 23.449], [3.34, 6.656, 18.562], [0.449, 2.21, 20.168], [4.689, 5.794, 23.836], [4.182, 1.4, 17.95], [2.246, 5.794, 23.881], [7.257, 2.312, 18.174], [5.67, 3.718, 18.031], [3.999, 1.403, 15.402], [4.691, 9.296, 23.83], [6.052, 5.791, 22.357], [0.222, 0.801, 16.707], [2.646, 8.669, 13.692], [8.93, 5.922, 19.369], [2.576, 4.575, 14.618], [8.815, 9.043, 18.974], [9.903, 4.898, 15.252], [9.235, 8.812, 14.376], [0.444, 6.89, 17.849], [4.929, 6.764, 16.301], [3.431, 8.333, 15.55], [6.78, 4.254, 14.545], [10.098, 7.745, 12.938], [6.721, 0.334, 18.482], [7.724, 6.696, 12.543], [6.89, 0.904, 14.668], [1.301, 8.436, 16.9]]}, "structure_after_r2SCAN": {"cell_angstrom": [10.5, 10.5, 29.0], "elements": "Si Si O O Si O Si O Si Si O O O O O O Si O O Si O O Si O O O O O Si O O O O Si O O Si Si O O Si O Si Si O O Si Si O O O O O O Si O O O O O O O Si O O Si O Si Si O O Si O O O Hf Hf O Hf Hf O Hf Hf O O O O O O Hf O O O O O O O O O Hf Hf O O O Hf Hf O O O Hf O O O O Hf O Hf O O Hf Hf O Hf Hf Hf Hf O O O O O Hf O Hf O O O O O Hf O O O Hf Hg Hg O Hg O O Hg O Hg O Hg O O O Hg Hg", "tags": "1010111100011110001000011011000000011001111000111010100111000110000100011122122211121221221112212221211211121222212111221211212111222211212111221111111111111111", "positions_angstrom": [[9.589, 3.962, 13.708], [3.743, 7.962, 6.155], [7.226, 10.18, 12.865], [6.683, 7.696, 8.05], [9.249, 6.447, 12.021], [1.185, 7.75, 9.478], [5.861, 9.768, 12.122], [2.706, 5.612, 9.184], [7.82, 4.75, 7.208], [2.595, 2.684, 7.484], [5.491, 1.182, 6.321], [2.384, 1.719, 12.366], [5.331, 5.522, 12.546], [1.891, 9.002, 11.806], [5.917, 9.955, 10.498], [7.615, 5.301, 8.726], [2.109, 6.927, 8.464], [10.08, 1.79, 8.32], [6.141, 6.809, 10.424], [6.416, 6.373, 8.934], [4.412, 10.348, 8.283], [3.906, 3.559, 7.803], [4.159, 0.345, 6.747], [5.496, 8.208, 12.485], [4.631, 0.216, 12.682], [9.396, 4.462, 7.044], [4.639, 2.94, 12.598], [4.219, 1.414, 10.454], [6.806, 7.455, 6.438], [1.114, 6.364, 7.332], [6.284, 1.548, 8.818], [2.072, 2.208, 8.92], [2.573, 7.153, 5.303], [4.028, 4.717, 8.924], [5.128, 5.672, 8.271], [0.3, 2.506, 10.858], [10.067, 7.923, 9.585], [6.64, 1.864, 7.252], [7.368, 5.939, 6.182], [2.754, 4.874, 12.474], [0.778, 1.92, 12.306], [9.621, 4.924, 12.398], [0.629, 9.845, 11.294], [9.496, 8.738, 6.51], [3.752, 9.564, 5.855], [1.523, 3.654, 6.811], [3.947, 1.546, 12.04], [0.689, 1.681, 9.504], [4.444, 4.245, 10.408], [0.493, 5.216, 5.115], [7.964, 6.973, 16.492], [6.892, 3.44, 6.975], [8.266, 3.028, 13.657], [9.544, 8.254, 8.071], [1.056, 6.641, 5.74], [9.416, 6.66, 10.404], [9.814, 9.106, 10.67], [1.081, 0.194, 9.976], [3.296, 7.754, 7.719], [2.926, 1.389, 6.594], [8.011, 1.134, 6.855], [0.134, 0.424, 12.449], [4.229, 4.431, 11.998], [10.473, 7.84, 5.558], [5.292, 7.533, 5.822], [9.605, 1.288, 6.826], [10.063, 10.273, 6.445], [5.213, 0.546, 9.515], [0.107, 3.94, 6.107], [7.954, 8.522, 5.968], [10.096, 2.412, 5.718], [6.163, 6.81, 12.014], [1.607, 10.092, 15.884], [5.746, 7.465, 17.792], [1.694, 3.863, 21.804], [8.414, 0.362, 23.186], [9.444, 0.378, 19.537], [4.413, 7.368, 21.61], [3.167, 0.364, 23.195], [5.828, 2.114, 22.085], [5.684, 9.481, 16.014], [3.819, 9.939, 16.332], [1.696, 4.96, 18.252], [9.665, 3.866, 21.6], [7.993, 3.821, 17.736], [9.664, 0.365, 21.604], [4.463, 2.118, 23.562], [5.636, 9.015, 20.062], [4.413, 0.368, 21.608], [0.581, 5.614, 22.086], [2.514, 4.027, 16.416], [6.237, 2.018, 16.066], [0.673, 5.675, 19.971], [9.662, 7.365, 21.6], [1.694, 7.366, 21.805], [4.896, 4.512, 15.23], [9.712, 2.117, 23.56], [7.272, 9.115, 23.609], [7.271, 5.61, 23.614], [4.143, 2.629, 16.327], [5.828, 9.114, 22.088], [9.019, 1.21, 17.684], [2.662, 3.569, 19.185], [2.021, 2.114, 23.621], [4.497, 7.435, 19.379], [9.847, 7.367, 19.472], [5.447, 5.672, 19.984], [2.022, 9.115, 23.62], [0.305, 9.216, 19.969], [3.166, 7.364, 23.197], [6.943, 0.364, 21.794], [4.413, 3.872, 21.61], [1.693, 0.364, 21.807], [3.672, 9.216, 18.396], [0.581, 2.114, 22.089], [5.482, 2.15, 19.885], [9.03, 5.38, 16.956], [-0.026, 4.011, 17.844], [9.713, 9.11, 23.56], [8.417, 7.361, 23.186], [9.365, 3.634, 19.476], [7.27, 2.112, 23.609], [4.778, 0.189, 19.352], [7.261, 8.842, 17.151], [0.58, 9.114, 22.088], [4.508, 3.948, 19.54], [6.944, 3.864, 21.795], [8.512, 9.649, 15.773], [8.101, 2.055, 19.782], [0.344, 2.905, 13.524], [6.94, 7.362, 21.802], [3.166, 3.864, 23.196], [9.712, 5.612, 23.557], [8.416, 3.862, 23.185], [3.192, 6.282, 18.444], [0.167, 2.017, 19.924], [4.463, 5.615, 23.572], [3.965, 1.177, 17.729], [2.02, 5.615, 23.616], [6.896, 2.171, 18.032], [5.324, 3.605, 17.778], [3.738, 1.115, 15.186], [4.465, 9.117, 23.566], [5.826, 5.612, 22.093], [0.069, 0.619, 16.596], [2.584, 8.562, 13.612], [8.728, 5.756, 19.124], [2.421, 4.564, 14.446], [8.624, 8.906, 18.751], [9.672, 4.788, 15.101], [9.186, 8.571, 14.249], [0.228, 6.659, 17.579], [5.313, 6.019, 16.48], [3.289, 8.11, 15.435], [6.648, 3.943, 14.362], [10.155, 7.433, 12.929], [6.501, 0.152, 18.294], [7.691, 6.684, 12.51], [6.828, 0.732, 14.581], [1.143, 8.153, 16.547]]}, "run_times": ["melt and quench of 2 cells with the learned potential PET-MAD, 64 runs (160 atoms): 2,447 to 7,797 s each on 4 vCPUs (AMD EPYC, Intel Xeon).", "r²SCAN relaxation, 121 runs (160 atoms): 114 to 1,939 s each on 16 vCPUs (AMD EPYC, Intel Xeon).", "HSE06 single point, 3 runs (160 atoms): 553 to 1,151 s each on 16 vCPUs (AMD EPYC, Intel Xeon)."]}